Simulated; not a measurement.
{"molecule": "Rh(CO)4", "what": "How tetracarbonylrhodium ionises, takes up an electron and breaks into ions, in the gas", "formula": "C4O4Rh", "ligands": {"CO": "carbonyl"}, "about": "Each species is calculated as one molecule in vacuum, in its lowest form found. Molecules are chosen to fill series, and some have never been made.", "series": ["The ions of M(CO)4, in the gas", "The ions of Rh(CO)ₙ, in the gas", "Ions by the loss of CO from M(CO)4, in the gas", "Ions by the loss of CO from Rh(CO)ₙ, in the gas"], "method": {"program": "PySCF 2.15.1, with density fitting. Our own code converges most of its orbitals, by direct minimisation, moves the atoms, and does some of its sums in a faster order.", "structures": "Relaxed in ωB97X-D3(BJ) and def2-TZVP (def2-SVP on C and H past 12 atoms), with core potentials beyond Kr, and with diffuse s and p functions for an anion. Differences of its forces gave the harmonic vibrations. Hirshfeld's charges and spins rest on spherical, spin-restricted Hartree–Fock atoms in their ground configurations, with fractional fillings.", "search": "A neutral's shapes, conformers and spins were searched with the learned potential OrbMol-v2, and then with DFT. Each ion was relaxed in its likely spins, first in def2-SVP, from the neutral's structure, from forms that the potential proposed and, with up to 8 atoms, from stretched and bent ones. It's the lowest form that any start reached, even if its bonds changed. Other isomers weren't searched for, and may lie lower.", "energies": "Differences of single points on those structures, with all electrons and scalar relativity (X2C), in x2c-TZVPPall with diffuse s, p and d functions (on H, x2c-TZVPall with a diffuse s). Each electronic state is the lowest found in ωB97X-D3(BJ), and the other methods start from it. Open shells are unrestricted, and so is a singlet where that was found to lower it. The main method is ωB97M-V, whose VV10 term is added after convergence, and B2GP-PLYP is a double hybrid. Each species has the spin that is lowest in ωB97M-V, unless all three other functionals put another lower. PBE0, and r²SCAN more so, tend to spread a hole or an extra electron too widely, which makes such ions too stable. An anion counts only if it holds its electron, in ωB97M-V and at its own structure, since the energy of one that doesn't depends on the basis.", "shared_terms": "Every method's value includes the same spin–orbit shift, from two-component X2C with Boettger's screening, in a split-valence basis, with 30% exact and 70% non-collinear Slater exchange, whose spin part is scaled where a transition metal's spin would otherwise change. In tests that scaling itself lowered a state by up to 0.14 eV (2% of an ionisation energy), and which states had it isn't recorded. The shift can also miss much of a degenerate level's lowering, which matters most in small radicals of heavy metals. Adiabatic values and thresholds are for 0 K, with the same unscaled zero-point energies. Vertical ones have none. An affinity is positive where the anion lies below the neutral.", "neutrals_whose_search_was_refined_in_PBE0-D3(BJ)_in_dft": ["Rh(CO)4", "Rh(CO)3", "CO"]}, "checks_against_measurements": ["On 24 measured vertical ionisation energies of transition metals' compounds (d⁰ and d¹⁰ halides and oxides, metallocenes and two carbonyls), ωB97M-V is off by a mean of 0.22 eV (2.3%), which passes the limit of 5% that was set beforehand, as do its trends. It had no case like this one, so this counts as unchecked.", "On 23 measured adiabatic ionisation energies of transition metals' compounds (small oxides, carbonyls, Cp compounds and three monofluorides), ωB97M-V is off by a mean of 0.22 eV (2.9%), which passes the limit of 5% that was set beforehand, as do its trends. It had no case like this one, so this counts as unchecked.", "On 36 measured adiabatic electron affinities of transition metals' compounds (mostly oxides and carbonyls, with only two halides), ωB97M-V is off by a mean of 0.20 eV (9.8%), which passes the limit of 12% that was set beforehand, as do its trends. It had no case like this one, so this counts as unchecked.", "On 14 measured vertical detachment energies (two thirds of them of metal halides' closed-shell anions), ωB97M-V is off by a mean of 0.13 eV (2.7%), but that is too few to judge. It gave no value for 1 more. Its mean signed error is -2.0%, and its largest is 0.22 eV. Its differences between related molecules are 17% off, and 5 of the 5 that are clearly not zero have the right sign. The other methods' mean errors are PBE0-D3(BJ) 11.1% on 14, r²SCAN-D4 15.0% on 14, B2GP-PLYP-D3(BJ) 5.4% on 14, CCSD(T) 1.2% on 14.", "On 16 measured thresholds of dissociative ionisation (of halomethanes, three hydrides and three carbonyls), ωB97M-V is off by a mean of 0.25 eV (2.1%), which passes the limit of 3% that was set beforehand, as do its trends. It had no case like this one, so this counts as unchecked.", "Vertical affinities and the other thresholds have no check of their own."], "check_of_the_search": "120 of these molecules, of up to 25 atoms, were drawn at random and calculated again from other starts, with twice the search. Of 63 main-group ones, 59 kept their ionisation energies and adiabatic affinity within 0.05 eV (about 0.5% of an ionisation energy), and in 1 a value changed by over 0.2 eV or only one search found the ion. Of 57 with a transition metal, 54 kept their ionisation energies and adiabatic affinity within 0.05 eV (about 0.5% of an ionisation energy), and in none a value changed by over 0.2 eV or only one search found the ion.", "check_in_a_second_code": "Psi4 1.11 repeated ωB97M-V's single points for 56 small molecules drawn at random, from its own first guess and with no search for the electronic state. Of 99 adiabatic ionisation energies and affinities, 88 agree within 0.02 eV (about 0.2% of an ionisation energy, or 1% of an affinity), and 9 differ by over 0.1 eV. In 8 of those Psi4's total energies are the higher, as they would be if it stopped in a higher state. The median difference is 0.3 meV. ", "doubts": ["Some of these results are doubtful; see the notes after them."], "ionisation": {"vertical_ionisation_energy": {"eV": {"ωB97M-V": 7.34, "PBE0-D3(BJ)": 7.56, "r²SCAN-D4": 7.73, "B2GP-PLYP-D3(BJ)": 7.6}, "agreement": "They agree on its sign, and span 0.39 eV (5% of ωB97M-V's).", "of_which_eV": {"spin–orbit": 0.0}}, "adiabatic_ionisation_energy": {"eV": {"ωB97M-V": 6.41, "PBE0-D3(BJ)": 6.7, "r²SCAN-D4": 6.99, "B2GP-PLYP-D3(BJ)": 6.76}, "agreement": "They agree on its sign, and span 0.58 eV (9% of ωB97M-V's).", "of_which_eV": {"zero-point": 0.06, "spin–orbit": 0.0}}, "the_ion's_relaxation_from_the_neutral's_structure_in_ωB97M-V_eV": -0.99, "the_orbital_that_is_emptied_in_ωB97M-V": {"percent_on": {"C 2p": 35, "Rh 4d": 26, "O 2p": 16, "C 2s": 14, "beyond the free atoms' filled and partly filled shells": 7}, "rms_radius_Å": 2.0, "without_that_electron_it_is_a": "singlet"}}, "attachment": {"vertical_electron_affinity": {"eV": {"ωB97M-V": 1.89, "PBE0-D3(BJ)": 2.02, "r²SCAN-D4": 2.15, "B2GP-PLYP-D3(BJ)": 2.29}, "agreement": "They agree on its sign, and span 0.40 eV (21% of ωB97M-V's).", "of_which_eV": {"spin–orbit": 0.0}}, "adiabatic_electron_affinity": {"eV": {"ωB97M-V": 2.56, "PBE0-D3(BJ)": 2.7, "r²SCAN-D4": 2.91, "B2GP-PLYP-D3(BJ)": 3.19}, "agreement": "They agree on its sign, and span 0.63 eV (25% of ωB97M-V's).", "of_which_eV": {"zero-point": 0.0, "spin–orbit": 0.0}}, "anion's_vertical_detachment_energy": {"eV": {"ωB97M-V": 3.34, "PBE0-D3(BJ)": 3.49, "r²SCAN-D4": 3.61, "B2GP-PLYP-D3(BJ)": 3.93}, "agreement": "They agree on its sign, and span 0.59 eV (18% of ωB97M-V's).", "of_which_eV": {"spin–orbit": -0.01}}, "the_ion's_relaxation_from_the_neutral's_structure_in_ωB97M-V_eV": -0.66, "the_extra_electron's_orbital_in_the_relaxed_anion_in_ωB97M-V": {"percent_on": {"Rh 4d": 48, "C 2p": 22, "O 2p": 13, "C 2s": 12, "beyond the free atoms' filled and partly filled shells": 5}, "rms_radius_Å": 1.8, "without_that_electron_it_is_a": "doublet"}}, "breaking": {"a_threshold_is": "The least energy that an electron has to bring, for two parts at rest in their lowest forms. An ion can appear later than that, since no barrier or rate of breaking is calculated, and attachment happens only at the molecule's resonances, which aren't calculated either. A negative threshold means that the step gives out energy. To break a bond into neutrals or an ion pair, an electron usually has to excite the molecule first, which can take several eV more than the energy given. Only the breaks that are listed were calculated, and another, such as one within a ligand or the loss of H2 or HX, may need less.", "breaks": [{"parts": [{"species": "Rh(CO)3", "name": "tricarbonylrhodium", "spins": {"Rh(CO)3": "doublet", "Rh(CO)3⁺": "singlet", "Rh(CO)3⁻": "singlet"}, "in_ωB97M-V_eV": {"adiabatic ionisation energy": 7.27, "adiabatic electron affinity": 2.15}}, {"species": "CO", "name": "carbon monoxide", "spins": {"CO": "singlet", "CO⁺": "doublet"}, "in_ωB97M-V_eV": {"adiabatic ionisation energy": 14.21}, "notes": ["No form of CO⁻ was found that holds its electron and lies less than 1 eV above CO, in ωB97X-D3(BJ) and without zero-point energy."]}], "thresholds": [{"bond dissociation energy at 0 K": "Rh(CO)4 → Rh(CO)3 + CO", "eV": {"ωB97M-V": 0.82, "PBE0-D3(BJ)": 1.05, "r²SCAN-D4": 1.19, "B2GP-PLYP-D3(BJ)": 1.05}, "agreement": "They agree on its sign, and span 0.37 eV (45% of ωB97M-V's).", "of_which_eV": {"zero-point": -0.08, "spin–orbit": 0.0}}, {"dissociative ionisation": "e⁻ + Rh(CO)4 → Rh(CO)3⁺ + CO + 2 e⁻", "eV": {"ωB97M-V": 8.1, "PBE0-D3(BJ)": 8.56, "r²SCAN-D4": 8.91, "B2GP-PLYP-D3(BJ)": 8.67}, "agreement": "They agree on its sign, and span 0.81 eV (10% of ωB97M-V's).", "of_which_eV": {"zero-point": -0.03, "spin–orbit": 0.0}, "dissociation_energy_of_Rh(CO)4⁺_into_these_in_ωB97M-V_eV": 1.68}, {"dissociative ionisation": "e⁻ + Rh(CO)4 → Rh(CO)3 + CO⁺ + 2 e⁻", "eV": {"ωB97M-V": 15.04, "PBE0-D3(BJ)": 15.03, "r²SCAN-D4": 15.03, "B2GP-PLYP-D3(BJ)": 15.07}, "agreement": "They agree on its sign, and span 0.04 eV (0% of ωB97M-V's).", "of_which_eV": {"zero-point": -0.08, "spin–orbit": 0.0}, "dissociation_energy_of_Rh(CO)4⁺_into_these_in_ωB97M-V_eV": 8.63}, {"dissociative attachment": "e⁻ + Rh(CO)4 → Rh(CO)3⁻ + CO", "eV": {"ωB97M-V": -1.33, "PBE0-D3(BJ)": -1.27, "r²SCAN-D4": -1.33, "B2GP-PLYP-D3(BJ)": -1.65}, "agreement": "They agree on its sign, and span 0.38 eV (29% of ωB97M-V's).", "of_which_eV": {"zero-point": -0.1, "spin–orbit": 0.0}, "dissociation_energy_of_Rh(CO)4⁻_into_these_in_ωB97M-V_eV": 1.23}, {"ion pair": "e⁻ + Rh(CO)4 → Rh(CO)3⁻ + CO⁺ + e⁻", "eV": {"ωB97M-V": 12.89, "PBE0-D3(BJ)": 12.71, "r²SCAN-D4": 12.5, "B2GP-PLYP-D3(BJ)": 12.37}, "agreement": "They agree on its sign, and span 0.52 eV (4% of ωB97M-V's).", "of_which_eV": {"zero-point": -0.09, "spin–orbit": 0.0}}]}], "notes": ["In ωB97M-V the lowest dissociative ionisation here is e⁻ + Rh(CO)4 → Rh(CO)3⁺ + CO + 2 e⁻, at 8.10 eV. It's the lowest in the other methods too."]}, "structures": [{"species": "Rh(CO)4", "spin": "doublet", "⟨S²⟩_in_ωB97M-V": 0.76, "in_ωB97X-D3(BJ)": {"parts": [{"part": "Rh", "count": 1, "Hirshfeld_charge_e": 0.17, "Hirshfeld_spin": 0.42}, {"part": "CO", "count": 4, "distances_Å": {"Rh–C": 1.951}, "Hirshfeld_charge_e": -0.04, "Hirshfeld_spin": 0.15}], "angles_degrees": {"C–Rh–C": [95, 96, 144]}, "zero_point_energy_eV": 0.846, "atoms_Å": "Rh 0.000 0.000 0.000; C 1.702 -0.946 -0.109; O 2.695 -1.487 -0.217; C -1.417 0.569 1.214; O -2.262 0.919 1.887; C -1.047 -1.398 -0.870; O -1.651 -2.234 -1.343; C 0.763 1.778 -0.245; O 1.225 2.810 -0.351"}}, {"species": "Rh(CO)4⁺", "spin": "singlet", "spins_relaxed": ["singlet", "triplet"], "starts_relaxed": {"by the learned potential": 22, "by DFT": 3}, "in_ωB97X-D3(BJ)": {"parts": [{"part": "Rh", "count": 1, "Hirshfeld_charge_e": 0.3}, {"part": "CO", "count": 4, "distances_Å": {"Rh–C": 1.975}, "Hirshfeld_charge_e": 0.18}], "angles_degrees": {"C–Rh–C": [90, 180]}, "zero_point_energy_eV": 0.901, "atoms_Å": "Rh 0.000 0.000 0.000; C -1.303 1.484 0.012; O -2.041 2.326 0.021; C -0.928 -0.804 -1.548; O -1.452 -1.262 -2.424; C 0.928 0.805 1.548; O 1.452 1.262 2.424; C 1.304 -1.485 -0.013; O 2.041 -2.327 -0.021"}}, {"species": "Rh(CO)4⁻", "spin": "singlet", "spins_relaxed": ["singlet", "triplet"], "starts_relaxed": {"by the learned potential": 22, "by DFT": 3}, "in_ωB97X-D3(BJ)": {"parts": [{"part": "Rh", "count": 1, "Hirshfeld_charge_e": 0.04}, {"part": "CO", "count": 4, "distances_Å": {"Rh–C": 1.917}, "Hirshfeld_charge_e": -0.26}], "angles_degrees": {"C–Rh–C": [109, 110]}, "zero_point_energy_eV": 0.841, "atoms_Å": "Rh 0.000 0.000 0.000; C 1.581 -0.968 0.487; O 2.532 -1.552 0.778; C -1.063 0.317 1.564; O -1.702 0.511 2.504; C -1.008 -1.028 -1.265; O -1.613 -1.649 -2.027; C 0.493 1.678 -0.786; O 0.791 2.687 -1.257"}}], "notes_on_the_results": {"doubts": ["ωB97M-V lies 0.47 eV outside the other functionals' range for e⁻ + Rh(CO)4 → Rh(CO)3⁺ + CO + 2 e⁻, so the main value is unsure. In smaller compounds of transition metals where it did so, CCSD(T) usually lay towards the others."]}, "run_times": ["ωB97X-D3(BJ) relaxations of a neutral species, with its vibrations, and its single points in four functionals and with spin–orbit coupling, and its ions at that structure, its Hartree–Fock orbitals and its dipole in small fields, in PySCF, 2 runs (7 to 9 atoms): 674 to 879 s each on 8 vCPUs (AMD EPYC).", "search over the ions' shapes, conformers and spins, with the learned potential OrbMol-v2, 2 runs (7 to 9 atoms): 33 to 43 s each on 4 vCPUs (AMD EPYC).", "ωB97X-D3(BJ) relaxations of a cation, with its vibrations, and its single points in four functionals and with spin–orbit coupling, in PySCF, 2 runs (7 to 9 atoms): 638 to 752 s each on 8 vCPUs (AMD EPYC, Intel Xeon).", "ωB97X-D3(BJ) relaxations of an anion, with its vibrations, and its single points in four functionals and with spin–orbit coupling, in PySCF, 2 runs (7 to 9 atoms): 781 to 1,022 s each on 8 vCPUs (AMD EPYC, Intel Xeon).", "ωB97X-D3(BJ) relaxations of a neutral species, with its vibrations, and its single points in four functionals and with spin–orbit coupling, and its ions at that structure, its Hartree–Fock orbitals and its dipole in small fields, in PySCF (2 atoms): 21 s on 4 vCPUs (AMD EPYC).", "ωB97X-D3(BJ) relaxations of a cation, with its vibrations, and its single points in four functionals and with spin–orbit coupling, in PySCF (2 atoms): 26 s on 4 vCPUs (AMD EPYC).", "ωB97X-D3(BJ) relaxations of an anion, in PySCF (2 atoms): 14 s on 4 vCPUs (AMD EPYC)."]}